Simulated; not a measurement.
{"formula": "Ni12P5", "space_group": "I4/m", "property": "surface energy and work function", "of": {"face": "(1 0 0)", "termination": "half a plane of P, with Ni at 0.52 Å beneath it as cut"}, "method": {"name": "r²SCAN on a slab", "program": "dft"}, "notes": ["The cut leaves half of one plane on each side, and a face that ends in a whole plane can have very different values.", "The cut breaks 28.0 Ni–P (2.21 to 2.40 Å) and 23.3 Ni–Ni (2.52 to 2.61 Å) bonds per nm², for the two new faces together.", "The slab is bare and stoichiometric. A learned potential (PET-OMat) chose its cut and starting positions, from which r²SCAN relaxed it."], "caution": "Some of these results are doubtful; see the notes after them.", "structure": {"cell": {"a": 8.54, "c": 5.023}, "sites": [["Ni", "8h", 0.0607, 0.3651, 0], ["Ni", "16i", 0.117, 0.8188, 0.2484], ["P", "2a", 0, 0, 0], ["P", "8h", 0.1949, 0.5866, 0]], "relaxed_in": "r²SCAN", "starting_structure": "a measured one from the Crystallography Open Database", "slab": {"atoms": 102, "thickness_A": 12.8, "surface_cell": {"a": 8.54, "b": 10.05, "gamma": 90.0}}}, "values": {"surface_energy_J_per_m2": null, "work_function_eV": null}, "ground_state": {"method": "r²SCAN", "program": "dft", "energy_above_hull_meV_per_atom": 0, "magnetic_order": "none"}, "notes_on_the_results": {"notes": ["More than 3.5 Å below the face, neighbouring atoms move 0.5 Å against each other as the slab relaxes, so it may no longer be a piece of this crystal. So its figures are unreliable, and none is given as a value."], "on_the_method": {"known_error": "None applies, since it gives no value."}}, "run_times": {"this_property": ["The learned potential PET-OMat, first guess at the structure, which DFT may not use (17 atoms): 9 s on 4 vCPUs (AMD EPYC).", "The learned potential PET-OMat, screening and relaxations of candidate slabs, 3 runs (at most 112 atoms): from 3.8 min (1 face) to 11 min (13 faces) on 16 vCPUs (AMD EPYC), summing to 20 min.", "r²SCAN relaxation in a fixed cell, 4 runs (cell with vacuum): from 37 s (34 atoms, 64 k-points, 4 steps) to 4.6 min (102 atoms, 20 k-points, 7 steps) on 16 vCPUs (AMD EPYC), summing to 9.2 min.", "r²SCAN single point, 8 runs: from 21 s (17 atoms, 11×11×11 k-mesh) to 3.4 min (102 atoms, 42 k-points, cell with vacuum) on 16 vCPUs (AMD EPYC), summing to 14 min.", "Together these used 11 vCPU-hours.", "These runs were for 4 cuts of its faces together."]}}